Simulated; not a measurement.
{"formula": "YNi2Sb2", "space_group": "P4/nmm", "property": "plasma frequency and Fermi velocity", "method": {"name": "r²SCAN", "program": "The DFT code and BoltzTraP2 26.3.1", "known_error": "In our tests on 28 metals, its plasma frequencies missed the measured ones by 13% in the median and were mostly too high, most of all in the magnets Fe and FeSn, at 1.7 and 2.6 times the measured."}, "notes": ["BoltzTraP2 interpolated the bands from 4609 irreducible k-points. The sums over the Fermi surface are at 300 K, without spin–orbit coupling. The plasma frequency is Drude's, unscreened. All electrons are taken to have one mean free path λ, which isn't calculated. Correlations that make electrons heavier are left out."], "caution": "The crystal's structure or ground state is in some doubt; see the notes after the results.", "structure": {"origin_choice": 2, "cell": {"a": 4.396, "c": 9.929}, "sites": [["Y", "2c", 0.25, 0.25, 0.2346], ["Ni", "2a", 0.75, 0.25, 0], ["Ni", "2c", 0.25, 0.25, 0.6261], ["Sb", "2b", 0.75, 0.25, 0.5], ["Sb", "2c", 0.25, 0.25, 0.8733]], "relaxed_in": "r²SCAN", "starting_structure": "a calculated one from the Open Quantum Materials Database"}, "values": {"plasma_frequency_eV": 3.84, "rms_fermi_velocity_1e5_m_per_s": 5.34, "resistivity_times_mean_free_path_1e-16_ohm_m2": 19.0, "lowest_plasma_frequency_eV": 3.43, "highest_plasma_frequency_eV": 4.02, "resistivity_times_mean_free_path_along_best_axis_1e-16_ohm_m2": 16.6, "resistivity_times_mean_free_path_along_worst_axis_1e-16_ohm_m2": 26.6}, "ground_state": {"method": "r²SCAN", "program": "dft", "energy_above_hull_meV_per_atom": 93, "magnetic_order": "none"}, "notes_on_the_results": {"notes": ["The plasma frequency is 4.02 eV in the ab plane and 3.43 along c, with a root mean square of 3.84. On their own k-mesh, these sums have 0.38 states per eV and atom at the Fermi level.", "The resistivity times λ is 16.6 × 10⁻¹⁶ Ω m² in the ab plane and 26.6 along c, with a harmonic mean of 19.0.", "The remaining notes are on the crystal's structure and ground state.", "Learned potentials relaxed some other structures of this formula and put them higher, and DFT didn't calculate them, so one may still be lower."]}, "run_times": {"this_property": ["r²SCAN single point with band energies (10 atoms, 256 k-points, bands at 50 k-points): 16 s on 4 vCPUs (Intel Xeon).", "r²SCAN single point with band energies, 14 runs (10 atoms, 256 k-points): from 9 s (bands at 126 k-points) to 67 s (bands at 1,152 k-points) on 16 vCPUs, summing to 5.8 min.", "BoltzTraP2, band interpolation and Boltzmann transport, 5 runs (10 atoms, 7 bands): from 3 s (50 irreducible k-points) to 21 s (1,680 irreducible k-points) on 4 vCPUs (AMD EPYC), summing to 38 s.", "BoltzTraP2, band interpolation and Boltzmann transport (10 atoms, 7 bands, 4,609 irreducible k-points): 1.9 min on 32 vCPUs (AMD EPYC).", "Together these used 2.6 vCPU-hours."]}}